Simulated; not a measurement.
{"formula": "Ca2MnAlSe5", "space_group": "Cmc2_1", "property": "electric field gradients and quadrupole couplings", "method": {"name": "r²SCAN", "program": "dft", "known_error": "In our tests on 74 crystals, none a known magnet or with a U, 83 quadrupole couplings lay typically 10% from the measured ones, but small ones can be far off, and in four salts with nearly degenerate d orbitals Fe's Mössbauer splittings were mostly 1.6 to 3 times too large."}, "notes": ["The gradients are for atoms at rest. Vzz is the tensor's principal value of largest size. A coupling is the size of eQVzz/h, for the isotope's tabulated quadrupole moment Q (Stone, IAEA, INDC(NDS)-0833, 2021). A site's number counts its element's sites in the structure's order.", "The gradients are those of the magnetic state, whose order, uneven filling of the orbitals or slight distortion can give a site a gradient or an asymmetry that the structure's symmetry forbids. Where it makes a site's atoms differ, the largest is given. An NQR line leaves out the hyperfine field of that order, which would split it.", "The remaining notes are on the crystal's structure and ground state.", "Without a U, r²SCAN can turn an insulating sulfide or selenide with moments into a metal, as r²SCAN did GaV₄S₈ in our tests, though most such metals had no gap in HSE06 either.", "r²SCAN can give a metal moments that are too large, or that the real one lacks, and can choose the wrong order."], "values": {"sites": {"Ca1": {"Vzz_1e21_V_per_m2": 1.85, "asymmetry": 0.71, "isotope": "43Ca", "quadrupole_coupling_size_MHz": 1.82, "highest_NQR_line_MHz": 0.37}, "Ca2": {"Vzz_1e21_V_per_m2": -0.73, "asymmetry": 0.57, "isotope": "43Ca", "quadrupole_coupling_size_MHz": 0.72, "highest_NQR_line_MHz": 0.149}, "Mn": {"Vzz_1e21_V_per_m2": 0.98, "asymmetry": 0.01, "isotope": "55Mn", "quadrupole_coupling_size_MHz": 7.79, "highest_NQR_line_MHz": 2.34}, "Al": {"Vzz_1e21_V_per_m2": -1.36, "asymmetry": 0.48, "Vzz_axis": "towards a neighbouring Se", "isotope": "27Al", "quadrupole_coupling_size_MHz": 4.83, "highest_NQR_line_MHz": 1.39}, "Se1": {"Vzz_1e21_V_per_m2": 10.4, "asymmetry": 0.53}, "Se2": {"Vzz_1e21_V_per_m2": -12.5, "asymmetry": 0.04}, "Se3": {"Vzz_1e21_V_per_m2": -4.41, "asymmetry": 0.16}, "Se4": {"Vzz_1e21_V_per_m2": 10.3, "asymmetry": 0.7}, "Se5": {"Vzz_1e21_V_per_m2": 12.5, "asymmetry": 0.43}}}, "structure": {"cell": {"a": 3.89, "b": 17.545, "c": 12.613}, "sites": [["Ca", "4a", 0, 0.0999, 0], ["Ca", "4a", 0, 0.1263, 0.3391], ["Mn", "4a", 0, 0.2238, 0.6092], ["Al", "4a", 0, 0.4284, 0.2123], ["Se", "4a", 0, 0.0581, 0.6011], ["Se", "4a", 0, 0.2704, 0.9708], ["Se", "4a", 0, 0.2938, 0.2447], ["Se", "4a", 0, 0.3673, 0.6599], ["Se", "4a", 0, 0.4924, 0.3751]], "relaxed_in": "r²SCAN", "starting_structure": "a calculated one from the Alexandria database"}, "ground_state": {"method": "r²SCAN", "program": "dft", "energy_above_hull_meV_per_atom": 70, "magnetic_order": "ferromagnetic"}, "notes_on_the_results": {"notes": ["By Löwdin's projections, Al's p orbital along the axis of Vzz holds 0.59 electrons, and the two across it 0.56 each on average. These counts move charge from anions to cations, so they compare only between sites with like neighbours, and to about 0.03 electron. In our tests an imbalance of under 0.2 electron followed the gradient poorly.", "At Ca1, Ca2, Mn, Se1, Se2, Se3, Se4 and Se5, a coarser mesh of k-points may change the gradient by up to a quarter, or by 0.04 × 10²¹ V/m² where it is small."]}, "run_times": {"this_property": ["r²SCAN single point with electric field gradients, 2 runs (18 atoms, spin-polarised): 1.9 min (240 k-points) and 3.7 min (540 k-points) on 16 vCPUs (AMD EPYC).", "r²SCAN single point (18 atoms, 320 k-points, spin-polarised): 2.9 min on 16 vCPUs (AMD EPYC).", "Together these used 2.3 vCPU-hours."]}}